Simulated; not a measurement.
{"formula": "MnPt3O8", "space_group": "R-3m", "property": "band gap and magnetic moments under pressure", "method": {"name": "r²SCAN+rVV10, from cells of slightly less and more volume with the shape and atoms relaxed, at 0 K", "program": "dft", "known_error": "In our tests of r²SCAN on nine mostly stiff crystals without moments, the gap's dE/d ln V was on average 1.0 eV from the measured one and its dE/dP 7 meV per GPa, though a soft crystal's error per GPa can be many times that, and those tests say nothing of a magnet's slopes."}, "notes": ["Its molecules, chains or layers are only weakly bound to one another, so the modulus, and any slope per GPa, is rough.", "The slopes leave out spin–orbit coupling, which can change them.", "The remaining notes are on the crystal's structure and ground state.", "A non-collinear magnetic order, of which none was calculated, may be lower.", "Without a U, the gap in r²SCAN+rVV10 of a compound with moments on an open d shell can be several times too narrow.", "r²SCAN+rVV10 can choose the wrong magnetic order, or give one to a crystal that really has none."], "caution": "Some of these results are doubtful; see the notes after them.", "values": {"gap_slope_with_pressure_meV_per_GPa": -21.8, "gap_slope_with_log_volume_eV": 1.2, "least_direct_gap_slope_with_log_volume_eV": -0.16, "log_moment_slope_with_log_volume": 0.09, "hydrostatic_bulk_modulus_GPa": 55.1}, "structure": {"cell": {"a": 6.107, "c": 12.782}, "sites": [["Mn", "3a", 0, 0, 0], ["Pt", "9e", 0.5, 0, 0], ["O", "6c", 0, 0, 0.2579], ["O", "18h", 0.16, 0.84, 0.0729]], "relaxed_in": "r²SCAN+rVV10", "starting_structure": "a calculated one from the Alexandria database"}, "ground_state": {"method": "r²SCAN+rVV10", "program": "dft", "energy_above_hull_meV_per_atom": 108, "band_gap_eV": 1.6, "band_gap_with_spin_orbit_eV": 1.55, "magnetic_order": "antiferromagnetic"}, "notes_on_the_results": {"notes": ["With 2% less and more volume (steps of 0.02 in ln V), and the shape and atoms relaxed, in the same magnetic order, the pressure changes by +1.24 and −0.96 GPa, which is a bulk modulus of 55.1 GPa. Each 1% of volume changes a by 0.05% and c by 0.90%.", "The r²SCAN+rVV10 gap changes by −26 meV when squeezed and by +22 meV when stretched, so dE/d ln V is 1.20 eV and dE/dP is −21.8 meV per GPa.", "The least direct gap changes by +4 meV when squeezed and by −2 meV when stretched, so its dE/d ln V is −0.16 eV and its dE/dP is 2.9 meV per GPa.", "The integral of the spin density's size, which is 0.29 μB per atom, changes by −0.17% when squeezed and by +0.17% when stretched, so d ln m/d ln V is 0.09.", "A slope of under 1 eV in the volume is within the method's error, so even its sign is unsure."]}, "run_times": {"this_property": ["r²SCAN+rVV10 relaxation in a fixed cell, 7 runs (24 atoms, 147 k-points, spin-polarised): from 27 s (1 step) to 61 s (4 steps) on 16 vCPUs (AMD EPYC), summing to 5.6 min.", "r²SCAN+rVV10 single point with band energies, 3 runs (24 atoms, 147 k-points, bands at 55 k-points, spin-polarised): 28 to 43 s each on 16 vCPUs (AMD EPYC), summing to 1.7 min.", "Together these used 1.9 vCPU-hours."]}}